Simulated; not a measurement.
{"formula": "PbSnTe2", "space_group": "R3m", "property": "electric field gradients and quadrupole couplings", "method": {"name": "r²SCAN+rVV10", "program": "dft", "known_error": "In our tests on 74 crystals, 83 quadrupole couplings of various elements lay typically 10% from the measured ones, and within 25% four times in five, though small ones can be far off."}, "notes": ["The gradients are for atoms at rest. Vzz is the tensor's principal value of largest size. A site's number counts its element's sites in the structure's order.", "Spin–orbit coupling is left out, which can move the gradients at and beside Pb, Sn and Te. In our tests it moved some heavy elements' by next to nothing, and Bi's in Bi₂Se₃ by over half.", "We haven't compared a gradient at Pb with measurement, so the known error doesn't cover it.", "The remaining notes are on the crystal's structure and ground state.", "Without spin–orbit coupling, the gap in r²SCAN+rVV10 of a compound of Pb, Bi or Po can be far wider than the real one, as it is in PbTe and Bi₂Te₃.", "With spin–orbit coupling a gap in r²SCAN+rVV10 is usually too narrow, so it needn't be nearer the real one than the gap without."], "caution": "The crystal's structure or ground state is in some doubt; see the notes after the results.", "values": {"sites": {"Pb": {"Vzz_1e21_V_per_m2": -3.87, "asymmetry": 0.0, "Vzz_axis": "along c"}, "Sn": {"Vzz_1e21_V_per_m2": -1.85, "asymmetry": 0.0}, "Te1": {"Vzz_1e21_V_per_m2": -2.25, "asymmetry": 0.0}, "Te2": {"Vzz_1e21_V_per_m2": -1.83, "asymmetry": 0.0}}}, "structure": {"cell": {"a": 4.42, "c": 24.235}, "sites": [["Pb", "3a", 0, 0, 0], ["Sn", "3a", 0, 0, 0.172], ["Te", "3a", 0, 0, 0.5937], ["Te", "3a", 0, 0, 0.7713]], "relaxed_in": "r²SCAN+rVV10", "starting_structure": "a calculated one from the Alexandria database"}, "ground_state": {"method": "r²SCAN+rVV10", "program": "dft", "energy_above_hull_meV_per_atom": 58, "magnetic_order": "none"}, "notes_on_the_results": {"notes": ["By Löwdin's projections, Pb's p orbital along the axis of Vzz holds 0.65 electrons, and the two across it 0.61 each on average. These counts move charge from anions to cations, so they compare only between sites with like neighbours, and to about 0.03 electron. In our tests an imbalance of under 0.2 electron followed the gradient poorly.", "The remaining notes are on the crystal's structure and ground state.", "Another structure of this formula, one from the Materials Project in space group R-3m, lies 53 meV per atom below the crystal."]}, "run_times": {"this_property": ["r²SCAN+rVV10 single point with electric field gradients (4 atoms, 338 k-points): 13 s on 4 vCPUs (AMD EPYC).", "r²SCAN+rVV10 single point (4 atoms, 338 k-points): 15 s on 4 vCPUs (AMD EPYC).", "Together these used 1.9 vCPU-minutes."]}}